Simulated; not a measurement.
{"formula": "HoRh2B2C", "space_group": "I4/mmm", "property": "relaxed structure and formation energy", "method": {"name": "r²SCAN", "program": "our DFT code", "known_error": "On compounds of trivalent lanthanides with 4f in the core in our tests, it missed measured volumes by 1.5% and five formation enthalpies by 0.1 eV per atom on average. Its competing phases and elements may have used one too. Put on one zero, their energies agreed within 0.13 meV per atom in nine of ten, but about one magnetic run in fifty ended in another state."}, "notes": ["A learned potential took the relaxation's first steps, and DFT finished it. No distortion of lower symmetry was looked for, except any that an order of spins or orbitals brings, so the crystal may be unstable against one.", "The hull is built from a list of measured and predicted phases of these elements, in the same method. Most of those were relaxed by a learned potential and then loosely by DFT, which in a few left the potential's cell as it was.", "The states at the Fermi level are averaged over about 0.1 eV.", "Our list of phases has no other structure of this formula, so none was compared.", "Ho is calculated as trivalent, with its 4f electrons held in the core, so their moment and levels are left out. Its PAW file is pslibrary's, regenerated with an added f projector that was set by agreement with VASP.", "Holding 4f in the core leaves false steps in formation energy from one lanthanide to the next. The energy above the hull mostly cancels these steps. A frozen 4f shell overstates the lanthanides' contraction."], "values": {"formation_energy_eV_per_atom": -0.678, "energy_above_hull_meV_per_atom": 3, "band_gap_eV": 0.0, "states_at_fermi_level_per_eV_per_atom": 0.33, "unenhanced_sommerfeld_coefficient_mJ_per_K2_per_mol_of_atoms": 0.78, "density_g_per_cm3": 9.21, "volume_Å3_per_atom": 12.15, "magnetic_order_without_4f_moments": "none", "dimensions_of_bonding": 3, "is_polar": false, "nearest_neighbours_Å": {"B–C": 1.49, "Rh–B": 2.17, "Ho–C": 2.66}, "neighbours": {"Ho": "4 C at 2.66 Å, 8 B at 3.05 Å and 8 Rh at 3.19 Å", "Rh": "4 B at 2.17 Å, 4 Rh at 2.66 Å and 4 Ho at 3.19 Å [RhB₄ tetrahedron, angles 105 to 120°]", "B": "1 C at 1.49 Å and 4 Rh at 2.17 Å", "C": "2 B at 1.49 Å (180° apart) and 4 Ho at 2.66 Å"}, "shortest_distances_of_other_pairs_Å": {"Ho–Ho": 3.76}, "lowest_mixture_of_other_formulas": [{"formula": "HoRh3B2", "space_group": "P6/mmm", "share_of_atoms": 0.667, "formation_energy_eV_per_atom": -0.792, "structure_is_from": "the Materials Project"}, {"formula": "HoB2C2", "space_group": "P4/mbm", "share_of_atoms": 0.278, "formation_energy_eV_per_atom": -0.552, "structure_is_from": "the Materials Project"}, {"formula": "C", "share_of_atoms": 0.056}], "energy_above_that_mixture_meV_per_atom": 3}, "structure": {"cell": {"a": 3.755, "c": 10.338}, "sites": [["Ho", "2a", 0, 0, 0], ["Rh", "4d", 0, 0.5, 0.25], ["B", "4e", 0, 0, 0.3557], ["C", "2b", 0, 0, 0.5]], "relaxed_in": "r²SCAN", "before_relaxation": {"source": "a calculated one from the Materials Project", "space_group": "I4/mmm", "cell": {"a": 3.806, "c": 10.28}, "sites": [["Ho", "2a", 0, 0, 0], ["Rh", "4d", 0, 0.5, 0.25], ["B", "4e", 0, 0, 0.3548], ["C", "2b", 0, 0, 0.5]]}}, "notes_on_the_results": {"notes": ["Through its 4 C, Ho shares edges with 4 Ho, and corners with 4 Ho (Ho–C–Ho 180°). That count leaves out Rh and B.", "The formation energy is relative to hcp Ho (taken without spin, though weak 5d moments would lower that metal by about 20 meV per atom in r²SCAN with 4f frozen), fcc Rh, α-rhombohedral B and graphite.", "The relaxed crystal is itself among the listed phases, one from the Materials Project, and the Materials Project or the COD lists a sample in its space group.", "No lower state came from starting with parallel spins."]}, "run_times": {"relaxation_and_ground_state": ["The learned potential PET-OMat, first guess at the structure, which DFT may not use (6 atoms): 10 s on 4 vCPUs (Intel Xeon).", "Our DFT code, r²SCAN single point, 5 runs (6 atoms): from 6 s (512 k-points, light settings) to 9 s (512 k-points, spin-polarised, light settings) on 4 vCPUs (AMD EPYC), summing to 41 s.", "Our DFT code, r²SCAN relaxation (6 atoms, 512 k-points, 5 steps): 10 s on 4 vCPUs (AMD EPYC).", "Our DFT code, r²SCAN relaxation (6 atoms, 1,200 k-points, 5 steps): 7 s on 16 vCPUs (AMD EPYC).", "Our DFT code, r²SCAN single point with band energies (6 atoms, 800 k-points, bands at 284 k-points): 22 s on 4 vCPUs (AMD EPYC).", "Together these used 7.4 vCPU-minutes."]}}